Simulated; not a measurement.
{"formula": "YbMgCd2", "space_group": "Fm-3m", "property": "Bader charges", "method": {"name": "r²SCAN, with Bader's analysis of the density", "program": "our DFT code", "known_error": "In our tests on over 100 crystals, our DFT code's and VASP's mean charges of an element differed by 0.01 e in the median, and by about 0.3 e at most, in perchlorates, where our DFT code's match a calculation with all the electrons."}, "notes": ["A Bader charge is not an oxidation state: in a salt it's usually smaller, and in an alloy it also counts how the atoms share the space.", "Our own script averages the atoms' charges, and gives any maximum of the density on a bond between two like atoms of a non-metal or metalloid to those atoms.", "Electrons between the atoms, as in an electride, count as an atom's unless the density has a maximum there.", "The values leave out spin–orbit coupling.", "The remaining notes are on the crystal's structure and ground state.", "r²SCAN binds trivalent Yb too weakly, by about 0.6 eV for each Yb atom beyond its usual error, and divalent YbCl₂ by 0.4, in our tests against measurement. It also puts Yb's filled 4f levels too high, which narrows the gap of a compound of divalent Yb or closes it."], "caution": "The crystal's structure or ground state is in some doubt; see the notes after the results.", "structure": {"cell": {"a": 7.181}, "sites": [["Yb", "4a", 0, 0, 0], ["Mg", "4b", 0.5, 0.5, 0.5], ["Cd", "8c", 0.25, 0.25, 0.25]], "relaxed_in": "r²SCAN", "starting_structure": "a calculated one from the Alexandria database"}, "values": {"mean_charges_e": {"Yb": 1.25, "Mg": 1.42, "Cd": -1.34}, "mean_basin_volumes_Å3": {"Yb": 17.7, "Mg": 8.2, "Cd": 33.3}}, "ground_state": {"method": "r²SCAN", "program": "our DFT code", "energy_above_hull_meV_per_atom": 0, "magnetic_order": "none"}, "notes_on_the_results": {"notes": ["The remaining notes are on the crystal's structure and ground state.", "Spin–orbit coupling takes the ground state's density of states at the Fermi level from 0.76 to 1.59 per eV per atom. So large a change may come from a sharp peak, and is then unreliable."]}, "run_times": {"this_property": ["Our DFT code, r²SCAN single point with Bader charges (4 atoms, 13×13×13 k-mesh): 8 s on 4 vCPUs (AMD EPYC)."]}}